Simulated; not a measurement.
{"formula": "HgZnS2", "space_group": "Pmn2_1", "property": "point defect", "of": {"defect": "S on Zn's site"}, "method": {"name": "DD-RSH-CAM supercell at one k-point, with the atoms held where r²SCAN left them after a search in PBEsol, and corrected for its size", "program": "VASP 6.6.1, with our DFT code for the band gap and the permittivities, and pydefect 0.10.1 for the correction"}, "notes": ["Charges from +4 to −2 were calculated, in a supercell of 48 atoms whose images lie 9.6 Å apart. There, at one mean-value k-point, away from Γ, VASP relaxed 27 defect structures with PBEsol, and then, with r²SCAN, the best at each charge that the defect held. A relaxation stops, often at its first step in the second functional, once it is predicted to gain under 4 meV more in the first or 8 meV in the second, and that gain is counted. One that runs out of steps may have up to 50 meV left. The size correction (after Kumagai and Oba) uses a static permittivity of 12.1 to 14.9 by axis."], "caution": "Some of these results are doubtful; see the notes after them.", "values": {"host_band_gap_eV": 1.89, "stable_charges": [2, 1, 0, -2], "transition_levels": [{"charges": "+2/+1", "above_valence_band_eV": 0.06, "below_conduction_band_eV": 1.83}, {"charges": "+1/0", "above_valence_band_eV": 0.71, "below_conduction_band_eV": 1.18}, {"charges": "0/-2", "above_valence_band_eV": 1.61, "below_conduction_band_eV": 0.28}]}, "structure": {"cell": {"a": 3.957, "b": 7.012, "c": 6.495}, "sites": [["Hg", "2a", 0, 0.1002, 0], ["Zn", "2a", 0, 0.4212, 0.4962], ["S", "2a", 0, 0.1066, 0.6062], ["S", "2a", 0, 0.4409, 0.1331]], "relaxed_in": "r²SCAN", "starting_structure": "a calculated one from the Alexandria database"}, "ground_state": {"method": "r²SCAN", "program": "our DFT code", "energy_above_hull_meV_per_atom": 39, "magnetic_order": "none"}, "notes_on_the_results": {"notes": ["VASP then ran DD-RSH-CAM on five of the defect's structures and on the perfect cell, with the atoms held. Those are the states that were stable in r²SCAN or might become so, and the hybrid hasn't tested any other charge. The valence-band top is the perfect cell's highest level, moved by r²SCAN's step from its k-point to the true top, and the gap of 1.9 eV is DD-RSH-CAM's by our DFT code. These values leave out spin–orbit coupling, which hardly changes the ground state's gap. DD-RSH-CAM's share of exact exchange falls from 100% at short range to 14% at long range, which is the inverse of the crystal's electronic permittivity, and is half way between at 0.4 Å.", "As the Fermi level rises through the gap, the defect's charge goes from +2 to +1, then 0, then −2. (+2/+1) lies 0.06 eV above the valence-band top and 1.83 eV below the conduction-band bottom. (+1/0) lies 0.71 eV above the valence-band top and 1.18 eV below the conduction-band bottom. (0/−2) lies 1.61 eV above the valence-band top and 0.28 eV below the conduction-band bottom. It takes more than one electron at once (negative U), and there the charge −1 lies 0.23 eV higher.", "Counting from the valence-band top, the study from r²SCAN's energies, in HSE06's gap of 1.5 eV, has (+2/+1) at 0.02 eV; (+1/0) at 0.48 eV; (0/−2) at 1.17 eV. That puts (+2/+1) 1.47 eV, (+1/0) 1.02 eV and (0/−2) 0.32 eV below HSE06's conduction-band bottom.", "At a charge of +2, it has 2 S at 1.92 to 2.35 Å, where Zn had 4 S at 2.32 to 2.37 Å (of which 2 S are now 2.56 to 2.70 Å away). At a charge of +1, with one unpaired electron and 60% of the atoms' spin on two S, it has 2 S at 1.98 to 2.14 Å, where Zn had 4 S at 2.32 to 2.37 Å (of which 2 S are now 2.93 Å away), and lies 0.6 Å off the site. At a charge of 0, it has 2 S at 2.06 to 2.25 Å, where Zn had 4 S at 2.32 to 2.37 Å (of which 2 S are now 2.72 to 3.32 Å away), and lies 0.9 Å off the site. At a charge of −2, it has 1 S at 2.05 Å and 1 Zn at 2.24 Å, where Zn had 4 S at 2.32 to 2.37 Å (of which 3 S are now 3.11 to 3.91 Å away), and lies 2.0 Å off the site, and one S atom has moved 1.2 Å away from the defect's site.", "At a charge of +2, DD-RSH-CAM leaves a force of 1.0 eV/Å, net of any in the perfect cell, on an atom, so that state might gain up to some tenths of an eV by relaxing.", "That near the valence-band top, and at so high a charge, (+2/+1) may not lie in the gap at all, given the error of the correction for the cell's size. That near the conduction-band bottom, and at so high a charge, (0/−2) may not lie in the gap at all, given the error of the correction for the cell's size.", "At a charge of −2 it has moved so far that it is really an interstitial beside a vacancy. Only the nearest neighbours are listed, so longer bonds may be left out.", "The remaining notes are on the crystal's structure and ground state.", "Another structure of this formula, one built by analogy in space group P-4m2, lies 5 meV per atom below the crystal.", "Without spin–orbit coupling, a narrow gap in r²SCAN of a compound of Sb, Te, Hg or Tl can be too wide as well as too narrow."], "on_the_method": {"known_error": "This sort of defect wasn't checked systematically, but donors' levels deeper than 0.1 eV were 0.4 eV from measured ones on average, and anion vacancies' 0.2 eV."}}, "run_times": {"this_property": ["Our DFT code, r²SCAN DFPT permittivity and Born charges with their ground state (8 atoms, 128 k-points, further k-points of its own for the field's response): 17 s on 16 vCPUs (AMD EPYC).", "Our DFT code, RPA@r²SCAN dielectric matrix at one q-point with its ground state (8 atoms, 2 k-points, 752 empty bands, 150 eV screening cutoff): 9 s on 16 vCPUs (Intel Xeon).", "Our DFT code, DD-RSH-CAM single point (8 atoms, 108 k-points): 61 s on 16 vCPUs (Intel Xeon).", "Our DFT code, r²SCAN single point (8 atoms, 54 k-points): 9 s on 4 vCPUs (Intel Xeon).", "Our DFT code, HSE06 single point (8 atoms, 108 k-points): 96 s on 16 vCPUs (Intel Xeon).", "Our DFT code, r²SCAN single point with band energies (8 atoms, 108 k-points, bands at 4 k-points): 12 s on 4 vCPUs (Intel Xeon).", "Our DFT code, r²SCAN DFPT Γ-point phonons, permittivity and Born charges with their ground state (8 atoms, 128 k-points, further k-points of its own for the field's response): 47 s on 16 vCPUs (Intel Xeon).", "pydefect, finite-size charge corrections, 29 runs: 2 to 3 s each on 4 vCPUs, summing to 60 s.", "Its runs, timed or not, include those on the perfect crystal, and the semilocal search for the defect's structures."]}}